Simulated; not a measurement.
{"formula": "LaMg3", "space_group": "Fm-3m", "property": "surface energy and work function", "of": {"face": "(1 1 1)", "terminations": ["La, with Mg at 1.08 Å beneath it as cut", "Mg, with Mg at 1.08 Å and Mg at 2.17 Å beneath it as cut"]}, "method": {"name": "r²SCAN on a slab", "program": "dft", "known_error": "In our r²SCAN tests, work functions were 0.2 eV too low on average and up to 0.7 (37 faces of 16 crystals), and five elements' mean surface energies within 21% of measurement; compounds' are untested."}, "notes": ["The surface stress is rough: in our test on one face of a metal, it went from 0.8 to 1.9 N/m with the mesh and the thickness.", "The cut breaks 28.7 La–Mg (3.25 to 3.75 Å) and 8.2 Mg–Mg (3.25 Å) bonds per nm², for the two new faces together.", "The slab's two sides differ, so its energy and stress are their means, and any pair of numbers is in the order of the terminations.", "The slab is bare and stoichiometric. A learned potential (PET-OMat) chose its cut and starting positions, from which r²SCAN relaxed it, with its middle held. A reconstruction may have been missed, and no other thickness was tried."], "caution": "The crystal's structure or ground state is in some doubt; see the notes after the results.", "values": {"mean_surface_energy_J_per_m2": 1.0, "work_function_eV": [2.34, 2.82], "mean_tensile_surface_stress_averaged_over_directions_N_per_m": 1.0, "outer_atoms_move_out_from_slab_middle_A": [{"La": 0.0}, {"Mg": -0.13}]}, "structure": {"cell": {"a": 7.501}, "sites": [["La", "4a", 0, 0, 0], ["Mg", "4b", 0.5, 0.5, 0.5], ["Mg", "8c", 0.25, 0.25, 0.25]], "relaxed_in": "r²SCAN", "starting_structure": "a measured one from the Crystallography Open Database", "slab": {"atoms": 16, "thickness_A": 17.3, "surface_cell": {"a": 5.3, "b": 5.3, "gamma": 120.0}}}, "ground_state": {"method": "r²SCAN", "program": "dft", "energy_above_hull_meV_per_atom": 0, "magnetic_order": "none"}, "notes_on_the_results": {"notes": ["Another cut of this face gives 1.0 J/m², as the mean of its two sides.", "Another cut of this face gives 1.04 J/m².", "The remaining notes are on the crystal's structure and ground state.", "Learned potentials relaxed some other structures of this formula and put them higher, and DFT didn't calculate them, so one may still be lower."]}, "run_times": {"this_property": ["The learned potential PET-OMat, first guess at the structure, which DFT may not use (4 atoms): 9 s on 4 vCPUs (AMD EPYC).", "The learned potential PET-OMat, screening and relaxations of candidate slabs, 3 runs (at most 112 atoms): from 25 s (1 face) to 66 s (9 faces) on 16 vCPUs (AMD EPYC), summing to 2.0 min.", "r²SCAN relaxation in a fixed cell, 6 runs (cell with vacuum): from 14 s (16 atoms, 49 k-points, 4 steps) to 97 s (32 atoms, 28 k-points, 5 steps) on 16 vCPUs (AMD EPYC), summing to 4.1 min.", "r²SCAN single point, 8 runs: from 18 s (16 atoms, 121 k-points, cell with vacuum) to 97 s (32 atoms, 66 k-points, cell with vacuum) on 16 vCPUs (AMD EPYC), summing to 5.2 min.", "r²SCAN single point, 3 runs (4 atoms): from 27 s (1,815 k-points) to 51 s (2,200 k-points) on 4 vCPUs (AMD EPYC), summing to 1.8 min.", "Together these used 3.1 vCPU-hours.", "These runs were for 6 cuts of its faces together."]}}